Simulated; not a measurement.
{"formula": "CoP3O9", "space_group": "P2_12_12_1", "property": "electric field gradients and quadrupole couplings", "method": {"name": "r²SCAN+U (U = 2.3 eV on Co)", "program": "dft", "known_error": "In our tests on 74 crystals, none a known magnet or with a U, 83 quadrupole couplings lay typically 10% from the measured ones, but small ones can be far off, and in four salts with nearly degenerate d orbitals Fe's Mössbauer splittings were mostly 1.6 to 3 times too large."}, "notes": ["The gradients are for atoms at rest. Vzz is the tensor's principal value of largest size. A coupling is the size of eQVzz/h, for the isotope's tabulated quadrupole moment Q (Stone, IAEA, INDC(NDS)-0833, 2021). A site's number counts its element's sites in the structure's order.", "The gradients are those of the magnetic state, whose order, uneven filling of the orbitals or slight distortion can give a site a gradient or an asymmetry that the structure's symmetry forbids. Where it makes a site's atoms differ, the largest is given. An NQR line leaves out the hyperfine field of that order, which would split it.", "The remaining notes are on the crystal's structure and ground state.", "In our tests on oxides, the gap in r²SCAN with a U missed measured ones by 0.5 eV on average, and was about as often too wide as too narrow.", "r²SCAN+U can choose the wrong magnetic order, or give one to a crystal that really has none."], "caution": "Some of these results are doubtful; see the notes after them.", "values": {"sites": {"Co": {"Vzz_1e21_V_per_m2": 18.9, "asymmetry": 0.21, "Vzz_axis": "at 21° to its shortest bond (to O)", "isotope": "59Co", "quadrupole_coupling_size_MHz": 192, "highest_NQR_line_MHz": 40.9}, "P1": {"Vzz_1e21_V_per_m2": -7.2, "asymmetry": 0.51}, "P2": {"Vzz_1e21_V_per_m2": -6.14, "asymmetry": 0.87}, "P3": {"Vzz_1e21_V_per_m2": -6.38, "asymmetry": 0.67}, "O1": {"Vzz_1e21_V_per_m2": 14.3, "asymmetry": 0.27, "isotope": "17O", "quadrupole_coupling_size_MHz": 8.82, "highest_NQR_line_MHz": 2.61}, "O2": {"Vzz_1e21_V_per_m2": 9.55, "asymmetry": 0.38, "isotope": "17O", "quadrupole_coupling_size_MHz": 5.91, "highest_NQR_line_MHz": 1.73}, "O3": {"Vzz_1e21_V_per_m2": 8.97, "asymmetry": 0.37, "isotope": "17O", "quadrupole_coupling_size_MHz": 5.55, "highest_NQR_line_MHz": 1.62}, "O4": {"Vzz_1e21_V_per_m2": 9.33, "asymmetry": 0.16, "isotope": "17O", "quadrupole_coupling_size_MHz": 5.77, "highest_NQR_line_MHz": 1.72}, "O5": {"Vzz_1e21_V_per_m2": 9.62, "asymmetry": 0.39, "isotope": "17O", "quadrupole_coupling_size_MHz": 5.95, "highest_NQR_line_MHz": 1.74}, "O6": {"Vzz_1e21_V_per_m2": 13.6, "asymmetry": 0.42, "isotope": "17O", "quadrupole_coupling_size_MHz": 8.4, "highest_NQR_line_MHz": 2.44}, "O7": {"Vzz_1e21_V_per_m2": 10.6, "asymmetry": 0.16, "isotope": "17O", "quadrupole_coupling_size_MHz": 6.56, "highest_NQR_line_MHz": 1.96}, "O8": {"Vzz_1e21_V_per_m2": 10.0, "asymmetry": 0.25, "isotope": "17O", "quadrupole_coupling_size_MHz": 6.21, "highest_NQR_line_MHz": 1.84}, "O9": {"Vzz_1e21_V_per_m2": 14.1, "asymmetry": 0.41, "isotope": "17O", "quadrupole_coupling_size_MHz": 8.7, "highest_NQR_line_MHz": 2.53}}}, "structure": {"cell": {"a": 8.361, "b": 8.384, "c": 8.543}, "sites": [["Co", "4a", 0.1343, 0.1391, 0.3536], ["P", "4a", 0.0293, 0.6803, 0.8116], ["P", "4a", 0.1807, 0.5096, 0.3077], ["P", "4a", 0.2056, 0.1945, 0.9499], ["O", "4a", 0.0453, 0.2253, 0.8541], ["O", "4a", 0.1002, 0.3661, 0.3764], ["O", "4a", 0.0992, 0.5897, 0.1737], ["O", "4a", 0.1013, 0.1217, 0.5853], ["O", "4a", 0.131, 0.8144, 0.8672], ["O", "4a", 0.1424, 0.5354, 0.7565], ["O", "4a", 0.1606, 0.1611, 0.1141], ["O", "4a", 0.1869, 0.9163, 0.3609], ["O", "4a", 0.2125, 0.6331, 0.4455]], "relaxed_in": "r²SCAN+U (U = 2.3 eV on Co)", "starting_structure": "a calculated one from the Materials Project"}, "ground_state": {"method": "r²SCAN+U", "program": "dft", "energy_above_hull_meV_per_atom": 9, "magnetic_order": "antiferromagnetic", "kind_of_order_is_decided_in_this_method": false}, "notes_on_the_results": {"notes": ["By Löwdin's projections, Co's d orbitals hold 6.74 electrons, and dxy + dx²−y² − (dxz + dyz)/2 − dz² is +0.73, with z along the axis of Vzz. These counts move charge from anions to cations, so they compare only between sites with like neighbours, and to about 0.03 electron. A positive imbalance makes Vzz more positive, but uneven p orbitals, which aren't counted, often outweigh it.", "Where the asymmetry is near 1, Vzz's sign and axis say little.", "The remaining notes are on the crystal's structure and ground state.", "The crystal lies 9 meV per atom above another structure of this formula, one from the Materials Project in space group Pbcm.", "The electrons with a U may settle in several states, and this is the lowest that a search found in this cell."]}, "run_times": {"this_property": ["r²SCAN+U single point with electric field gradients (52 atoms, 96 k-points, spin-polarised): 5.0 min on 16 vCPUs (Intel Xeon).", "r²SCAN+U single point (52 atoms, 96 k-points, spin-polarised): 10 min on 16 vCPUs (Intel Xeon).", "Together these used 4.1 vCPU-hours."]}}